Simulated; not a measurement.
{"formula": "SrCI", "space_group": "C2/m", "property": "effective masses", "method": {"name": "r²SCAN+rVV10 without spin–orbit coupling or phonons, as the bare bands' conductivity masses, averaged over each edge's carriers at 300 K", "program": "The DFT code and BoltzTraP2 26.3.1", "known_error": "In our tests against HSE06 with spin–orbit coupling, r²SCAN's mean masses were 8% off for the electrons of 12 semiconductors and 13% off for the holes of nine, which were mostly too light."}, "notes": ["The layers lie in the ab plane.", "A carrier's mass is the harmonic mean over directions.", "The distance to the next band is the least at one k-point, among the states within 0.1 eV of the edge.", "Spin–orbit coupling on its heavy atoms can change the masses markedly.", "Coordinates of k are in the reciprocal axes of the conventional cell.", "The remaining notes are on the crystal's structure and ground state.", "The gap in r²SCAN+rVV10 is typically 20 to 30% too narrow, by our tests.", "With spin–orbit coupling a gap in r²SCAN+rVV10 is usually too narrow, so it needn't be nearer the real one than the gap without."], "structure": {"cell": {"a": 7.36, "b": 5.025, "c": 10.23, "beta": 89.02}, "sites": [["Sr", "4i", 0.1725, 0, 0.1568], ["C", "4g", 0, 0.3754, 0], ["I", "4i", 0.1957, 0, 0.6636]], "relaxed_in": "r²SCAN+rVV10", "starting_structure": "a calculated one from the Alexandria database"}, "values": {"electron_mass_mₑ": 0.94, "electron_masses_by_direction_mₑ": {"at 11° from the normal to the bc plane": 0.65, "along b": 0.9, "at 11° from c": 1.9}, "electron_mass_within_layers_mₑ": 0.76, "electron_density_of_states_mass_mₑ": 1.9, "effective_density_of_conduction_states_at_300_K_per_cm3": 6.8e+19, "conduction_bottom_at": "zone-boundary point k = (0.5, 0.5, 0)", "distance_to_the_next_conduction_band_eV": 1.5, "hole_mass_mₑ": 1.3, "hole_masses_by_direction_mₑ": {"at 24° from a": 0.73, "along b": 1.8, "at 11° from [10−1]": 3.2}, "hole_mass_within_layers_mₑ": 1.1, "hole_density_of_states_mass_mₑ": 1.5, "effective_density_of_valence_states_at_300_K_per_cm3": 4.5e+19, "valence_top_at": "Γ", "distance_to_the_next_valence_band_eV": 0.07}, "ground_state": {"method": "r²SCAN+rVV10", "program": "dft", "energy_above_hull_meV_per_atom": 59, "magnetic_order": "none"}, "run_times": {"this_property": ["r²SCAN+rVV10 single point with band energies (6 atoms, 50 k-points, bands at 78 k-points): 15 s on 4 vCPUs (Intel Xeon).", "r²SCAN+rVV10 single point with band energies, 4 runs (6 atoms, 50 k-points): from 8 s (bands at 320 k-points) to 18 s (bands at 295 k-points) on 16 vCPUs (Intel Xeon), summing to 43 s.", "BoltzTraP2, band interpolation and Boltzmann transport (6 atoms, 5 bands, 594 irreducible k-points): 5 s on 4 vCPUs (AMD EPYC).", "Together these used 13 vCPU-minutes."]}}